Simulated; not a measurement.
{"formula": "TiAgZn6", "space_group": "P4/mmm", "property": "magnetic moments under pressure", "method": {"name": "r²SCAN, from cells of slightly less and more volume with the shape and atoms relaxed, at 0 K", "program": "dft", "known_error": "In our tests of r²SCAN on three strongly magnetic metals, the net moment's fall with pressure was within 12% of the measured one in two of them, but three times too small in YFe₂, and in 29 crystals whose d ln m/d ln V was 1 or more, another meta-GGA found no magnetic order in half, and typically differed by a factor of two in the rest."}, "caution": "The crystal's structure or ground state is in some doubt; see the notes after the results.", "values": {"log_moment_slope_with_log_volume": null, "hydrostatic_bulk_modulus_GPa": 105}, "structure": {"cell": {"a": 4.08, "c": 7.071}, "sites": [["Ti", "1a", 0, 0, 0], ["Ag", "1b", 0, 0, 0.5], ["Zn", "1c", 0.5, 0.5, 0], ["Zn", "1d", 0.5, 0.5, 0.5], ["Zn", "4i", 0, 0.5, 0.2489]], "relaxed_in": "r²SCAN", "starting_structure": "a calculated one from the Alexandria database"}, "ground_state": {"method": "r²SCAN", "program": "dft", "energy_above_hull_meV_per_atom": 27, "magnetic_order": "ferromagnetic", "kind_of_order_is_decided_in_this_method": false}, "notes_on_the_results": {"notes": ["With 2% less and more volume (steps of 0.02 in ln V), and the shape and atoms relaxed, in the same magnetic order, the pressure changes by +2.21 and −2.00 GPa, which is a bulk modulus of 105 GPa. Each 1% of volume changes a by 0.33% and c by 0.34%.", "The moments are too weak for a slope, at 0.037 μB per atom. From the squeezed cell to the stretched one, the integral of the spin density's size is 0.029, 0.037 and 0.044 μB per atom.", "The remaining notes are on the crystal's structure and ground state.", "The magnetic order is undecided, since the lowest states are too close to rank with confidence. DFT often gives a metal weak moments that the real one lacks, so this one's may not be real."]}, "run_times": {"this_property": ["r²SCAN relaxation in a fixed cell, 5 runs (8 atoms, 720 k-points, spin-polarised): from 9 s (1 step) to 27 s (3 steps) on 16 vCPUs, summing to 92 s."]}}